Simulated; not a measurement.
{"material": "amorphous SiO₂/largely crystalline HfO₂ with an oxide layer of 75% Y and 25% P", "family": "dipole layers between amorphous silica and largely crystalline hafnia", "design": {"dopant": "P", "codopant": "Y", "share": 75}, "added_cations_1e14_per_cm2": {"P": 1.81, "Y": 5.44}, "method": "Learned potentials made this structure. NEP89 quenched the two films, and PET-MAD relaxed them, and then, with every mass set to 25 u, melted the middle of the stack at 5000 K, held it at 3200 K for 4.5 ps, cooled it to 1400 K in 9 ps and then to 100 K, and relaxed it. r²SCAN at 500 eV (PAW, Γ point, dipole correction) then relaxed it for up to 12 steps, towards 0.12 eV/Å. Atoms tagged 0 stayed where the potentials put them, and those tagged 2 moved as one body. The undoped stacks' and crystalline oxides' values were calculated beforehand in the DFT code, with the same PAW files. A threshold shift is the vacuum step of a blank, which is the same stack with a layer of HfO₂, less this stack's. In trials with P alone, no chain of bonds joined the silica to the hafnia in 3 of 16 cells. The shift of such a cell is that of two separate faces with the oxide between them, and not of a bonded gate stack.", "check_against_measurements": "This method missed its check: for six elements, differences between mean shifts were 0.32 V off, where 0.25 was allowed and predicting no change gives 0.44. That supports a large change's direction, and not its size. The other quantities are unchecked. No measured shift was compared for P. Measured with Y alone, in other stacks: −0.14 V for 0.1 nm of its oxide, and −0.22 V for 0.7 nm (Zheng et al., IEEE Transactions on Electron Devices, 2022).", "limits": "There is no silicon channel, gate metal or fixed charge, and the layer was put at the interface by hand. The potentials have no explicit long-range electrostatics. PET-MAD's energies favour large dipoles more than r²SCAN's do, so it probably exaggerates differences between layers. The slab's free faces can set its gap. The melt's height is fixed by an assumed volume for each oxide, which the added thickness mostly repeats.", "note": "This is one small glass. Its step scatters from glass to glass by 0.6 to 1.2 V, depending on the layer, so only the mean of many is a prediction. A state's shares are as the DFT code divides it among the atoms, and another division would give other shares.", "zero_of_the_shifts": "The blank only adds HfO₂ to HfO₂, which should shift nothing, yet its vacuum step lies 0.26 ± 0.05 V from that of the stack with no layer, for an unknown cause. So the zero of these shifts is unsure by about that much, and those from the blank were mostly more negative than the measured ones.", "threshold_shift_of_all_cells_V": {"mean": -0.339, "standard_error": 0.076, "cells": 128, "mean_from_the_stack_with_no_layer": -0.074}, "r2SCAN": {"vacuum_step_hafnia_less_silica_eV": -3.034, "slab_gap_eV": 3.448, "highest_filled_state_shares": {"Si": 0.03, "O": 0.95, "Hf": 0.0, "Y": 0.02, "P": 0.0}, "lowest_empty_state_shares": {"Si": 0.0, "O": 0.39, "Hf": 0.61, "Y": 0.0, "P": 0.0}, "threshold_shift_V": 1.429, "largest_force_left_eV_per_angstrom": 0.1, "dopants": {"P": {"effective_coordination_number": 3.95, "oxygen_bond_angstrom": 1.543, "share_of_its_oxygens_on_Si": 0.12, "share_of_its_oxygens_on_Hf": 0.38}, "Y": {"effective_coordination_number": 5.01, "oxygen_bond_angstrom": 2.265, "share_of_its_oxygens_on_Si": 0.3, "share_of_its_oxygens_on_Hf": 0.52}}, "Si_O_Si_bridges": 43, "oxygens_on_one_Si": 10, "O_O_bonds": 0}, "structure_from_the_learned_potentials": {"cell_angstrom": [10.5, 10.5, 30.0], "elements": "Si Si O O Si O O Si O Si Si Si O O O O Si Si O O O O Si O O O O O Si O Si O O O O O Si O Si O Si O O O O O O O O O Si O Si Si Si Si O Si O O O O O Si Si O O O O O O Si O Hf O Hf O O O O O O O O O Hf O Hf Hf O O O O O O Hf Hf O Hf Hf O O O O O O Hf Hf O Hf Hf Hf O O Hf O Hf O O Hf O Hf O O Hf Hf O Hf O O O O O O Hf O O O O Hf O Hf O O Y Y Y O Y O O O O O P O P O Y O O O O O Y O", "tags": "0110000100011010001011010101101001010110101110000001011100011110110101012221211111212112122112121111211222211121222122222222121122211122112211111111111111111111111111", "positions_angstrom": [[4.136, 7.156, 6.574], [7.515, 0.395, 11.815], [0.366, 5.81, 12.592], [8.192, 3.64, 8.892], [0.783, 10.255, 6.226], [3.46, 0.611, 9.258], [5.888, 6.121, 8.792], [4.493, 6.079, 11.738], [10.328, 5.417, 8.171], [1.398, 2.364, 6.719], [1.23, 7.497, 6.145], [8.998, 6.957, 17.878], [7.892, 9.673, 10.778], [1.045, 3.868, 6.295], [2.649, 2.892, 10.305], [9.166, 0.664, 9.091], [3.33, 0.616, 7.65], [4.938, 7.411, 9.189], [5.867, 6.184, 12.596], [4.761, 0.127, 7.111], [6.73, 2.9, 17.442], [7.381, 6.585, 18.052], [5.347, 4.935, 7.77], [3.304, 0.853, 11.893], [4.253, 4.158, 8.68], [8.235, 0.197, 13.246], [7.31, 9.97, 7.327], [1.281, 6.474, 10.202], [8.924, 8.431, 10.895], [4.71, 5.647, 6.455], [8.373, 3.26, 10.502], [0.608, 2.029, 8.1], [0.932, 1.259, 5.59], [1.055, 0.798, 10.376], [3.703, 7.352, 8.133], [4.69, 4.682, 11.038], [5.804, 9.42, 7.395], [5.085, 2.304, 10.748], [7.476, 5.899, 12.268], [8.168, 1.87, 6.945], [10.435, 1.61, 9.522], [9.794, 10.191, 6.822], [7.734, 1.896, 11.142], [5.909, 0.25, 12.068], [3.025, 5.93, 12.379], [0.265, 6.257, 5.702], [1.03, 7.616, 7.774], [5.348, 8.243, 6.327], [2.071, 10.156, 7.244], [5.714, 8.797, 8.899], [7.937, 3.423, 7.319], [9.968, 2.864, 10.444], [8.584, 0.428, 7.569], [2.603, 1.252, 10.493], [4.154, 3.494, 10.151], [1.571, 6.498, 11.835], [6.418, 3.913, 7.142], [10.377, 4.962, 6.608], [2.784, 7.264, 5.717], [4.459, 7.337, 10.71], [1.788, 8.028, 12.395], [8.094, 7.203, 11.552], [6.694, 1.592, 19.884], [0.256, 6.779, 8.939], [4.832, 1.444, 12.148], [9.124, 7.055, 16.295], [2.973, 2.084, 7.021], [9.57, 7.762, 9.533], [0.846, 8.879, 5.375], [7.998, 5.854, 13.786], [8.918, 4.305, 6.364], [0.573, 8.811, 13.078], [3.441, 0.262, 24.561], [10.061, 7.26, 23.098], [5.927, 2.01, 22.798], [8.64, 5.624, 20.542], [5.924, 5.509, 22.805], [2.272, 5.002, 18.61], [10.13, 8.175, 14.218], [2.096, 7.096, 20.418], [4.26, 0.321, 20.872], [2.698, 3.244, 16.083], [0.676, 9.008, 22.805], [4.985, 7.343, 17.069], [0.673, 5.511, 22.811], [2.975, 8.837, 20.524], [6.806, 9.292, 19.445], [2.148, 2.011, 24.19], [8.666, 2.715, 16.854], [8.689, 3.759, 24.566], [8.65, 2.015, 22.602], [9.707, 5.679, 18.745], [9.329, 0.251, 20.646], [3.403, 2.017, 22.606], [5.468, 0.199, 17.043], [10.06, 3.76, 23.095], [3.11, 2.135, 20.49], [1.579, 9.977, 19.875], [5.751, 7.4, 19.158], [8.467, 2.162, 20.505], [5.926, 9.009, 22.802], [9.784, 7.28, 21.048], [8.929, 0.82, 16.375], [3.401, 9.008, 22.609], [3.439, 3.76, 24.564], [8.647, 5.509, 22.609], [2.147, 5.509, 24.194], [5.794, 3.518, 19.121], [1.518, 2.018, 19.218], [8.551, 8.81, 20.452], [2.146, 9.008, 24.193], [0.704, 3.859, 19.184], [8.689, 0.262, 24.556], [8.688, 7.26, 24.568], [7.396, 9.008, 24.19], [7.283, 7.101, 20.572], [10.064, 0.26, 23.089], [6.248, 3.759, 24.615], [3.398, 5.509, 22.608], [7.398, 2.011, 24.186], [3.438, 7.259, 24.563], [4.814, 0.26, 23.091], [6.25, 0.262, 24.616], [0.998, 3.758, 24.622], [3.243, 5.5, 20.422], [7.396, 5.508, 24.193], [4.871, 5.412, 18.947], [5.404, 0.229, 19.059], [1.001, 0.261, 24.616], [0.998, 7.262, 24.625], [6.248, 7.26, 24.618], [9.423, 2.371, 18.768], [4.316, 2.095, 18.82], [4.629, 7.204, 20.914], [4.81, 3.76, 23.09], [8.65, 9.006, 22.607], [2.01, 3.877, 20.834], [5.125, 4.622, 15.913], [0.676, 2.012, 22.802], [4.81, 7.258, 23.092], [0.395, 3.382, 17.099], [4.884, 9.083, 16.047], [7.376, 4.037, 20.236], [4.57, 3.644, 20.912], [10.056, 5.772, 14.546], [0.304, 0.308, 18.398], [4.702, 2.392, 15.645], [9.371, 8.408, 18.603], [8.529, 9.586, 14.99], [4.933, 2.201, 13.572], [2.884, 8.468, 15.514], [0.493, 3.495, 14.631], [10.106, 9.096, 11.808], [4.274, 8.958, 18.948], [2.206, 9.87, 15.324], [1.391, 10.001, 13.989], [1.281, 3.808, 15.858], [1.462, 5.37, 15.913], [6.914, 5.975, 15.753], [8.476, 4.378, 15.848], [3.488, 0.252, 15.293], [6.538, 8.579, 15.179], [1.304, 10.216, 16.509], [7.881, 4.549, 11.397], [3.506, 5.638, 16.851], [9.85, 3.831, 20.91]]}, "structure_after_r2SCAN": {"cell_angstrom": [10.5, 10.5, 30.0], "elements": "Si Si O O Si O O Si O Si Si Si O O O O Si Si O O O O Si O O O O O Si O Si O O O O O Si O Si O Si O O O O O O O O O Si O Si Si Si Si O Si O O O O O Si Si O O O O O O Si O Hf O Hf O O O O O O O O O Hf O Hf Hf O O O O O O Hf Hf O Hf Hf O O O O O O Hf Hf O Hf Hf Hf O O Hf O Hf O O Hf O Hf O O Hf Hf O Hf O O O O O O Hf O O O O Hf O Hf O O Y Y Y O Y O O O O O P O P O Y O O O O O Y O", "tags": "0110000100011010001011010101101001010110101110000001011100011110110101012221211111212112122112121111211222211121222122222222121122211122112211111111111111111111111111", "positions_angstrom": [[4.136, 7.156, 6.574], [7.504, 0.345, 11.756], [0.332, 5.77, 12.458], [8.192, 3.64, 8.892], [0.783, 10.255, 6.226], [3.46, 0.611, 9.258], [5.888, 6.121, 8.792], [4.464, 6.02, 11.713], [10.328, 5.417, 8.171], [1.398, 2.364, 6.719], [1.23, 7.497, 6.145], [8.849, 6.794, 17.623], [7.87, 9.653, 10.691], [1.045, 3.868, 6.295], [2.657, 2.882, 10.318], [9.166, 0.664, 9.091], [3.33, 0.616, 7.65], [4.938, 7.411, 9.189], [5.811, 6.132, 12.62], [4.761, 0.127, 7.111], [6.549, 2.619, 17.131], [7.257, 6.358, 17.888], [5.347, 4.935, 7.77], [3.314, 0.825, 11.864], [4.253, 4.158, 8.68], [8.204, 0.09, 13.19], [7.31, 9.97, 7.327], [1.325, 6.445, 10.135], [8.859, 8.387, 10.819], [4.71, 5.647, 6.455], [8.364, 3.225, 10.479], [0.608, 2.029, 8.1], [0.932, 1.259, 5.59], [1.044, 0.788, 10.38], [3.703, 7.352, 8.133], [4.715, 4.617, 11.05], [5.804, 9.42, 7.395], [5.111, 2.253, 10.661], [7.404, 5.864, 12.171], [8.168, 1.87, 6.945], [10.436, 1.605, 9.515], [9.794, 10.191, 6.822], [7.733, 1.865, 11.148], [5.898, 0.177, 11.989], [2.994, 5.849, 12.342], [0.265, 6.257, 5.702], [1.03, 7.616, 7.774], [5.348, 8.243, 6.327], [2.071, 10.156, 7.244], [5.714, 8.797, 8.899], [7.937, 3.423, 7.319], [9.959, 2.85, 10.449], [8.584, 0.428, 7.569], [2.589, 1.241, 10.48], [4.164, 3.458, 10.122], [1.572, 6.441, 11.75], [6.418, 3.913, 7.142], [10.377, 4.962, 6.608], [2.784, 7.264, 5.717], [4.456, 7.291, 10.712], [1.797, 7.975, 12.285], [7.97, 7.192, 11.466], [6.43, 1.439, 19.601], [0.256, 6.779, 8.939], [4.85, 1.393, 12.049], [8.929, 6.938, 16.046], [2.973, 2.084, 7.021], [9.534, 7.707, 9.499], [0.846, 8.879, 5.375], [7.967, 5.809, 13.664], [8.918, 4.305, 6.364], [0.562, 8.73, 12.95], [3.128, 0.099, 24.224], [9.747, 7.097, 22.761], [5.614, 1.848, 22.46], [8.351, 5.476, 20.185], [5.611, 5.346, 22.468], [2.081, 4.812, 18.301], [10.186, 8.056, 14.122], [1.851, 6.932, 20.044], [4.002, 0.158, 20.552], [2.558, 3.07, 15.794], [0.362, 8.845, 22.468], [4.909, 7.187, 16.774], [0.36, 5.348, 22.474], [2.715, 8.679, 20.174], [6.59, 9.126, 19.134], [1.834, 1.848, 23.852], [8.493, 2.511, 16.552], [8.376, 3.596, 24.229], [8.337, 1.852, 22.265], [9.58, 5.522, 18.462], [9.076, 0.112, 20.362], [3.09, 1.854, 22.268], [5.413, -0.018, 16.773], [9.747, 3.597, 22.758], [2.863, 1.96, 20.138], [1.337, 9.835, 19.568], [5.54, 7.242, 18.886], [8.21, 2.015, 20.178], [5.612, 8.846, 22.465], [9.516, 7.107, 20.721], [8.936, 0.564, 16.25], [3.088, 8.845, 22.272], [3.125, 3.597, 24.227], [8.334, 5.346, 22.272], [1.833, 5.346, 23.857], [5.548, 3.352, 18.76], [1.283, 1.866, 18.899], [8.32, 8.669, 20.134], [1.833, 8.846, 23.856], [0.473, 3.721, 18.879], [8.376, 0.1, 24.219], [8.374, 7.097, 24.231], [7.082, 8.845, 23.853], [7.018, 6.976, 20.341], [9.75, 0.097, 22.752], [5.935, 3.596, 24.278], [3.085, 5.346, 22.271], [7.084, 1.848, 23.849], [3.125, 7.096, 24.226], [4.5, 0.098, 22.754], [5.937, 0.099, 24.278], [0.685, 3.595, 24.284], [2.999, 5.338, 20.091], [7.082, 5.346, 23.856], [4.654, 5.269, 18.649], [5.189, 0.054, 18.756], [0.687, 0.098, 24.279], [0.684, 7.099, 24.288], [5.934, 7.098, 24.281], [9.192, 2.258, 18.46], [4.087, 1.907, 18.452], [4.363, 7.041, 20.602], [4.496, 3.597, 22.753], [8.336, 8.843, 22.27], [1.752, 3.715, 20.52], [5.0, 4.448, 15.809], [0.362, 1.849, 22.465], [4.497, 7.095, 22.755], [0.243, 3.167, 16.802], [4.825, 8.917, 15.726], [7.116, 3.88, 19.87], [4.313, 3.468, 20.559], [9.987, 5.663, 14.369], [0.085, 0.194, 18.034], [4.605, 2.23, 15.491], [9.179, 8.258, 18.319], [8.498, 9.346, 14.847], [5.002, 2.166, 13.458], [2.804, 8.343, 15.228], [0.363, 3.351, 14.345], [10.054, 9.012, 11.733], [4.055, 8.788, 18.629], [2.169, 9.768, 15.099], [1.33, 9.974, 13.8], [1.145, 3.621, 15.584], [1.316, 5.186, 15.699], [6.767, 5.833, 15.516], [8.328, 4.24, 15.695], [3.456, 0.129, 15.051], [6.484, 8.376, 14.926], [1.308, 10.096, 16.309], [7.817, 4.514, 11.34], [3.35, 5.507, 16.582], [9.569, 3.684, 20.599]]}, "run_times": ["melt and quench of 2 cells with the learned potential PET-MAD, 64 runs (166 atoms): 2,109 to 5,119 s each on 4 vCPUs (AMD EPYC, Intel Xeon).", "r²SCAN relaxation, 128 runs (166 atoms): 110 to 1,414 s each on 16 vCPUs (AMD EPYC, Intel Xeon).", "HSE06 single point, 4 runs (166 atoms): 738 to 1,141 s each on 16 vCPUs (Intel Xeon)."]}